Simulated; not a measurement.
{"formula": "Yb3Pd4Ge4", "space_group": "Immm", "property": "magnetic moments under pressure", "method": {"name": "r²SCAN, from cells of slightly less and more volume with the shape and atoms relaxed, at 0 K", "program": "dft", "known_error": "In our tests of r²SCAN on three strongly magnetic metals, the net moment's fall with pressure was within 12% of the measured one in two of them, but three times too small in YFe₂, and in 29 crystals whose d ln m/d ln V was 1 or more, another meta-GGA found no magnetic order in half, and typically differed by a factor of two in the rest."}, "notes": ["The values leave out spin–orbit coupling.", "The remaining notes are on the crystal's structure and ground state.", "r²SCAN binds trivalent Yb too weakly, by about 0.6 eV for each Yb atom beyond its usual error, and divalent YbCl₂ by 0.4, in our tests against measurement. It also puts Yb's filled 4f levels too high, which narrows the gap of a compound of divalent Yb or closes it."], "caution": "The crystal's structure or ground state is in some doubt; see the notes after the results.", "values": {"log_moment_slope_with_log_volume": -1.09, "hydrostatic_bulk_modulus_GPa": 108}, "structure": {"cell": {"a": 4.162, "b": 7.106, "c": 13.782}, "sites": [["Yb", "2a", 0, 0, 0], ["Yb", "4j", 0.5, 0, 0.3752], ["Pd", "8l", 0, 0.3015, 0.3247], ["Ge", "4h", 0, 0.1814, 0.5], ["Ge", "4i", 0, 0, 0.2208]], "relaxed_in": "r²SCAN", "starting_structure": "a calculated one from the Materials Project"}, "ground_state": {"method": "r²SCAN", "program": "dft", "energy_above_hull_meV_per_atom": 7, "magnetic_order": "ferromagnetic", "kind_of_order_is_decided_in_this_method": false}, "notes_on_the_results": {"notes": ["With 2% less and more volume (steps of 0.02 in ln V), and the shape and atoms relaxed, in the same magnetic order, the pressure changes by +2.27 and −2.06 GPa, which is a bulk modulus of 108 GPa. Each 1% of volume changes a by 0.38%, b by 0.30% and c by 0.32%.", "The integral of the spin density's size, which is 0.07 μB per atom, changes by +2.11% when squeezed and by −2.25% when stretched, so d ln m/d ln V is −1.09. The net moment changes by +0.007 and −0.008 μB per formula unit.", "The remaining notes are on the crystal's structure and ground state.", "The magnetic order is undecided, since the lowest states are too close to rank with confidence. DFT often gives a metal weak moments that the real one lacks, so this one's may not be real."]}, "run_times": {"this_property": ["r²SCAN relaxation in a fixed cell, with its SCF unconverged, 3 runs (11 atoms, 432 k-points, spin-polarised): 2.9 to 6.7 min each on 16 vCPUs (Intel Xeon), summing to 13 min.", "r²SCAN relaxation in a fixed cell, 8 runs (11 atoms, 432 k-points, spin-polarised): from 2.4 min (4 steps) to 28 min (5 steps) on 16 vCPUs, summing to 1.7 h.", "Together these used 31 vCPU-hours."]}}